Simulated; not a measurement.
{"formula": "Pb2Cu(BO3)2", "space_group": "P2_1/c", "property": "band gap", "method": {"name": "HSE06, without phonons or spin–orbit coupling, but for the values that name the coupling", "program": "dft", "known_error": "In our tests on nine magnetic oxides of copper, HSE06's gap was always wider than the measured one, by 1.4 eV on average."}, "notes": ["HSE06's band edges were sought on its k-mesh, at points where the ground state's bands lie at or near their edges, and where its own levels pointed to a narrower gap. So a place that symmetry doesn't fix is usually taken from those bands, and is only rough.", "Excitations within a partly filled d shell can absorb light far below this gap.", "That is with the moments along c, and is only an estimate, since a magnet's band edges may be other states in the two methods.", "Coordinates of k are in the reciprocal axes of the conventional cell.", "The remaining notes are on the crystal's structure and ground state.", "r²SCAN binds monovalent Cu in oxides too weakly against divalent Cu and the metal, by about 0.1 eV for each Cu atom in our test against measurement. So it makes Cu₂O unstable against CuO and Cu, though the real one is stable.", "r²SCAN can choose the wrong magnetic order, or give one to a crystal that really has none."], "caution": "The crystal's structure or ground state is in some doubt; see the notes after the results.", "structure": {"cell": {"a": 5.661, "b": 8.793, "c": 6.187, "beta": 115.07}, "sites": [["Pb", "4e", 0.3077, 0.1081, 0.6636], ["Cu", "2a", 0, 0, 0], ["B", "4e", 0.2343, 0.7485, 0.8426], ["O", "4e", 0.0089, 0.6814, 0.3207], ["O", "4e", 0.2359, 0.5944, 0.7919], ["O", "4e", 0.4703, 0.6777, 0.4139]], "relaxed_in": "r²SCAN", "starting_structure": "a calculated one from the Materials Project"}, "values": {"band_gap_eV": 3.57, "gap_type": "direct", "valence_top_at": "near k = (0.35, 0, −0.12)", "conduction_bottom_at": "near k = (0.35, 0, −0.12)", "least_direct_gap_eV": 3.57, "band_gap_with_spin_orbit_eV": 3.56, "sizes_of_the_largest_moments_within_atomic_spheres_μB": {"Cu": 0.74}}, "ground_state": {"method": "r²SCAN", "program": "dft", "energy_above_hull_meV_per_atom": 5, "band_gap_eV": 1.54, "band_gap_with_spin_orbit_eV": 1.53, "magnetic_order": "ferromagnetic", "kind_of_order_is_decided_in_this_method": false}, "notes_on_the_results": {"notes": ["Both edges belong to the minority spin.", "The gap with spin–orbit coupling is HSE06's, less the 0.01 eV that the coupling takes from the gap in r²SCAN on this structure.", "The remaining notes are on the crystal's structure and ground state.", "The magnetic order is undecided, since the lowest states are too close to rank with confidence.", "The gap depends on the order: in r²SCAN and on the same k-points, another state, with opposed spins and no net moment, has a gap that is 0.26 eV wider."]}, "run_times": {"this_property": ["HSE06 single point with band energies (22 atoms, 24 k-points, bands at 6 k-points, spin-polarised): 58 s on 16 vCPUs (AMD EPYC)."]}}